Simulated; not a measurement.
{"formula": "La3Ta2O2N5", "space_group": "I4/mmm", "property": "effective masses", "method": {"name": "r²SCAN without spin–orbit coupling or phonons, as the bare bands' conductivity masses, averaged over each edge's carriers at 300 K", "program": "The DFT code and BoltzTraP2 26.3.1", "known_error": "In our tests against HSE06 with spin–orbit coupling, r²SCAN's mean masses were 8% off for the electrons of 12 semiconductors and 13% off for the holes of nine, which were mostly too light."}, "notes": ["A carrier's mass is the harmonic mean over directions.", "The distance to the next band is the least at one k-point, among the states within 0.1 eV of the edge.", "Spin–orbit coupling on its heavy atoms can change the masses markedly.", "Values are capped at 50 mₑ. A heavier mass is only rough, and the interpolation's noise can make it far too light.", "Coordinates of k are in the reciprocal axes of the conventional cell."], "structure": {"cell": {"a": 4.069, "c": 20.657}, "sites": [["La", "2a", 0, 0, 0], ["La", "4e", 0, 0, 0.1819], ["Ta", "4e", 0, 0, 0.404], ["O", "4e", 0, 0, 0.2958], ["N", "2b", 0, 0, 0.5], ["N", "8g", 0, 0.5, 0.104]], "relaxed_in": "r²SCAN", "starting_structure": "a calculated one from the Alexandria database"}, "values": {"electron_mass_mₑ": 0.21, "electron_masses_by_direction_mₑ": {"in the ab plane": 0.14, "along c": "over 50"}, "electron_density_of_states_mass_mₑ": 0.61, "effective_density_of_conduction_states_at_300_K_per_cm3": 1.2e+19, "conduction_bottom_at": "Γ", "distance_to_the_next_conduction_band_eV": 0.15, "hole_mass_mₑ": 0.99, "hole_masses_by_direction_mₑ": {"in the ab plane": 0.66, "along c": "over 50"}, "hole_density_of_states_mass_mₑ": 2.8, "effective_density_of_valence_states_at_300_K_per_cm3": 1.2e+20, "valence_top_at": "zone-boundary point k = (0.5, 0.5, 0)", "distance_to_the_next_valence_band_eV": 0.0}, "ground_state": {"method": "r²SCAN", "program": "dft", "energy_above_hull_meV_per_atom": 24, "magnetic_order": "none"}, "notes_on_the_results": {"notes": ["Electrons, whose edge lies at Γ: 0.14 mₑ in the ab plane and 190 along c, with a harmonic mean of 0.21. Their density-of-states mass, with all bands and valleys, is 0.61 mₑ. At the edge's own wavevector, the next band lies 0.19 eV higher. Among the states within 0.1 eV of the edge, that vertical distance falls to about 0.15 eV.", "Holes, whose edge lies at the zone-boundary point k = (0.5, 0.5, 0): 0.66 mₑ in the ab plane and 140 along c, with a harmonic mean of 0.99. Their density-of-states mass, with all bands and valleys, is 2.84 mₑ. At the edge's own wavevector, the next band lies 0.01 eV lower. Among the states within 0.1 eV of the edge, that vertical distance falls to zero.", "The remaining notes are on the crystal's structure and ground state.", "At its size, the gap in r²SCAN is typically 20 to 40% too narrow, by our tests, and can be under half the real one."]}, "run_times": {"this_property": ["r²SCAN single point with band energies, 3 runs (12 atoms, 128 k-points): from 14 s (bands at 1 k-point) to 44 s (bands at 90 k-points) on 4 vCPUs (Intel Xeon), summing to 81 s.", "r²SCAN single point with band energies, 4 runs (12 atoms, 128 k-points): from 6 s (bands at 168 k-points) to 28 s (bands at 320 k-points) on 16 vCPUs, summing to 56 s.", "BoltzTraP2, band interpolation and Boltzmann transport (12 atoms, 6 bands, 486 irreducible k-points): 14 s on 4 vCPUs (AMD EPYC).", "Together these used 21 vCPU-minutes."]}}